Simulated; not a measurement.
{"film": "PtSi", "face": "PtSi(011)", "precursor": "Pt(CH3)3Cp", "co_reactants": ["SiCl4", "H2"], "abbreviations": {"CpH": "cyclopentadiene, C5H6", "Cp": "cyclopentadienyl, C5H5"}, "about": "A calculated cycle of thermal atomic layer deposition (ALD), in growth on one face of the film itself, so it says nothing of nucleation on another material. Its values are calculated, and use a measurement only where they say so. The precursor and the process may never have been tried, and volatility wasn't calculated. * marks an adsorbed species, (g) a gas and (s) a solid. Formulas show which atoms are joined, and no multiple bonds.", "caveat": "In rev-vdW-DF2's tests of this slab with Cl, CO and an adatom, a finer k-mesh than the energies' moved an energy of adsorption by up to 0.02 eV (1.4%), and more held layers by 0.11 eV (9.7%), where the percentages are of those energies' mean size.", "series": ["Thermal ALD on PtSi(011) with SiCl4 and then H2, in which the metal's precursor changes", "Thermal ALD on PtSi(011) from Pt(CH3)3Cp, in which the co-reactant changes", "Thermal ALD from Pt(CH3)3Cp and SiCl4 and then H2, in which the film or its face changes"], "conditions": "Pt(CH3)3Cp at 10 Pa for 2 s, then SiCl4 at 100 Pa for 10 s, then H2 at 100 Pa for 10 s, each followed by 5 s in vacuum.", "method": {"slab": "The slab was cut from the crystal at rev-vdW-DF2's lattice (a = 5.657, b = 3.626, c = 5.967 Å), and is 8.2 Å thick, with its lowest 50% of atoms held and Si outermost. In rev-vdW-DF2 it had the lowest surface energy of 37 endings of 9 low-index faces that aren't polar, each in its smallest cell, at chemical potentials midway between those of the film's equilibria with its two neighbouring solids.", "dft": "Plane-wave PAW DFT in our DFT code. Each adsorbed fragment and each step was calculated alone on a slab about 11 to 14 Å wide. Learned potentials proposed poses and paths, and rev-vdW-DF2 gave the structures and the adsorbates' harmonic vibrations. r²SCAN+rVV10, optB88-vdW and RPBE are single points on those. optB88-vdW is close kin to rev-vdW-DF2, so their agreement shows little. RPBE has no dispersion, and can leave a molecule unbound on those structures, which acts as a false barrier to its landing, so its kinetics means little for bulky precursors.", "network": "The steps were listed by rule: the loss of each ligand, the scissions of small fragments, chosen transfers of H and of ligands, and the ways to volatile products. A step outside that list may be faster. A metal complex or silane that any of our cycles doses is taken only in the pose in which it lands, even where a step makes it on the face. Some have a form that is lower by 0.2 to about 2 eV, so such a step can be far too slow. A larger ligand breaks down only by the one or two routes that a rough search with the learned potential PET-MAD found easiest, and takes H in one order. That choice matters: for one Ru precursor, adding other cycles' carbon fragments cut the growth 7 to 600 times, and the precursor's own deposition thousands of times.", "rates": "Harmonic transition-state theory, on the adsorbates' own modes less a saddle's lowest, with those under 50 cm⁻¹ raised to that, and ideal gases with their full entropy. There's no tunnelling, and equivalent paths count once. Diffusion and a molecule's landing in its adsorbed state are assumed to have no barrier. An atom joins or leaves a solid, with no barrier, as a bare adatom. On a flat face a lone one usually lies well above the solid, so the last ligand may leave more easily at a real step or island. A metal atom can also do so with one of the face's O, as at a kink, and in a further run with one halogen. Either can give etching, which may or may not be real. Where DFT's layers of a compound film's own elements, or of Al or Zn, gather into islands, atoms also pass straight between those and the solids, which can speed etching as well as growth, though a step's values are a lone adatom's. Other atoms first have to leave theirs.", "simulation": "Our own mean-field rate equations, with 15 sites a nm² and nothing fitted to measurements, ran from the clean face for up to 100 cycles. Residues can go on building up for thousands, so even a growth that isn't marked as still changing may later fall, or stop. By-products never return, one with a metal, Si or B but no C or H leaves no faster than its vapour pressure in that functional allows (where it isn't also a reactant, and the calculated solids and 100 Pa of O2 can make it up; RPBE's is often many powers of ten above the others', and can give false etching), and the face keeps its structure. In a cycle, residues stay on top and block the face, and a solid that their chemical potentials favour is only noted. The precursor was also run by itself, on the steps that all its cycles on this face share, and once more with its metal's carbides, nitrides, oxides and phosphides free to grow and one atomic layer of the film within reach. Any carbon of its own can also become graphite, with no barrier, in a third such run, and in no other. In those three its own O, and its N except on a nitride, are crowded as its other fragments are. No other solid has a surface of its own, so the model can miss the growth of an oxide that ends a real window. The cycles ended sooner only where they repeated exactly, or were very slow to integrate. Any others are marked as still changing if their deposit varied by over 5% plus 0.005 atoms a nm² in the last 30, unless they swing. A swing's mean can depend on the time steps. The metal and each calculated compound of the film's two elements can grow, with no barrier to nucleation or to mixing, though a bare metal atom reaches a compound only through its pure solid, and one atomic layer of the earlier film can react in each cycle, or in the whole of a reactant's run by itself. Many windows rest on that depth. Pt2Si3 is left out, as it's unstable to PtSi and Si at 300 °C in all four functionals. Si or B that nothing takes up stays adsorbed, so its dose limits itself by assumption. Bare foreign adatoms that are under 1e-20 a site name no solid, unless the face also holds islands of them, or bare carbon chains. A gas whose solids weren't calculated is assumed to have another halide's vapour pressure: PtCl2 takes PtI2's. In rev-vdW-DF2 at 300 °C, 37 pairs of one metal's like chlorides, bromides and iodides, of which at least one was under 100 Pa, differed by a mean 0.8 powers of ten (6% of the free energy of vaporisation), and Mo's and Rh's fluorides by up to 4.", "crowding": "A fragment's binding weakens as in DFT's layers of it, or of one with the same two or more atoms other than H, and steeply beyond the densest, which a small cell can make too sharp for a large ligand. Any other, and NH3, is raised by the layer's spreading pressure times its van der Waals footprint, and if it's volatile by at most its binding. Any attraction in DFT's layers is left out, unless single atoms gather into islands. A gas with a calculated vapour pressure counts as volatile above 1e-4 Pa, a sharp switch that can itself start or stop the growth. Only this cycle's own layers lend their curves, so another cycle on this face may crowd the same fragment differently. A molecule that may lie on top of the layer takes almost no room, so one that evaporates slowly can pile up past a layer. A metal complex's saddle is raised as its reactants are, and any other by the mean of its two sides. There are no hydrogen bonds between unlike species, so NH3 and H2O are hindered too much. In 5678 of our rev-vdW-DF2 calculations of a fragment or a saddle in a layer of another, made after this rule was chosen, the mean rise was 0.52 eV, and 0.80 eV by this rule, whose mean error was 0.50 eV (77% of the rises' mean size). 40% of those layers were of O, CO, Cl or F, and 75% on pure metals. A full layer can jam, since a step's products need their whole size in it, which can give a false lack of growth. Growth can be very sensitive to those sizes: making one residue 7% smaller cut one cycle's a hundredfold, and giving fragments that differ only in H their own sizes, in place of one, moved some onsets by over 200 K, in several functionals alike. The model also assumes that H crowds only H, that bare metal atoms crowd only each other, that a co-reactant's own O, N, halogen, Si, B, Al or Zn species crowd only each other (but for O beside a halide or oxide precursor), and that all the rest crowd each other. In DFT's layers those groups do crowd each other. The assumption stands in for a real layer's defects and for reactions on top of it, so the groups' amounts can add up to more than a real face holds. One further run has a single group. Where a layer was calculated in two cells, and its lone fragment binds more strongly in the wider one than in the narrower, that gain is left out, as is any smaller repulsion."}, "checks_against_measurements": ["This model missed our pass mark against published processes (70% of each outcome right, and temperatures within 50 K, better than guessing their median and 75% in order). So did an earlier version, whose cases guided its changes. It ran at its own doses, on flat faces, and is fitted to no case, but wasn't built blind to any. Growth counted, self-limited or not, at any temperature that the paper tried, unless one foreign solid stayed favoured. The figures are rev-vdW-DF2's. Its new cases are too few for a pass. Of 6 processes that grew the metal, it grew it in 3, but all of those are just old cases with one more dose. In 6 that grew an oxide or a nitride, it grew no metal, but nothing else either. For 7 precursors, its temperatures of decomposition were a mean 219 K from the published ones (42% of the absolute temperature; +162 K with its sign), or 120 K (23%; +40 K) if their carbon can become graphite, against 85 K for guessing their median. Many of the published ones are only upper bounds, and one is disputed. On the old cases, which are no test of the changes, it grew the metal in 19 of the 24 that did (RPBE in 4, and rev-vdW-DF2 in 2 if every adsorbate crowds every other), and wrongly in 3 of the 11 that didn't. It was off by 78 K (16%; +58 K) in 18 lowest reported temperatures of growth, against 47 K for guessing, and by 267 K (50%; +255 K) in 8 of decomposition, or 126 K (24%; +37 K) with graphite, against 86 K. Temperatures outside 50 to 650 °C count as those ends, and without graphite 9 of the 15 precursors didn't decompose below 650 °C. Most of the processes that grew the metal burn the ligands of Ru, Rh or Ir, and none confirms the model's growth from a chloride, or of a silicide or an aluminide.", "Against the tabulated enthalpies of 26 whole reactions of 12 precursors (halides, carbonyls and RuO₄), for each molecule of precursor, the mean absolute error was 1.57 eV (47% of the mean size) in rev-vdW-DF2, 1.59 (47%) in r²SCAN+rVV10, 1.94 (57%) in optB88-vdW and 1.76 (52%) in RPBE. Every one was too far uphill in every method, so the methods' spread doesn't show this error. VASP repeated three of them in all but RPBE, and was a further 0.05 to 0.36 eV uphill (2% to 13% of the error). In rev-vdW-DF2, 93 differences between them of over 0.3 eV (5.1 on average) were 15% off, and 95% had the right sign. So rev-vdW-DF2 missed our pass mark (0.5 eV and 15%). For 3 that burn two precursors' ligands, the mean absolute error was 5.53 eV (8.9% of the mean size) in rev-vdW-DF2, 4.46 (7.1%) in r²SCAN+rVV10, 5.67 (9.1%) in optB88-vdW and 4.88 (7.8%) in RPBE. So rev-vdW-DF2 missed our pass mark (the same).", "Against 15 barriers of small molecules on Ru, Rh, Ir and NiAl, derived from measurements (three are those of functionals that match molecular beams, one of them RPBE), the mean absolute error was 0.41 eV (46% of the mean size) in rev-vdW-DF2, 0.50 (55%) in r²SCAN+rVV10, 0.35 (39%) in optB88-vdW and 0.16 (18%) in RPBE. On average rev-vdW-DF2 put the 7 from the gas 0.56 eV (77%) too low, the 5 splittings on the surface 0.29 eV (31%) too low and the 3 recombinations 0.28 eV (22%) too high. In rev-vdW-DF2, 29 differences between them of over 0.2 eV (0.87 on average) were 58% off, and 86% had the right sign. So rev-vdW-DF2 missed our pass mark (0.2 eV and 25%, with differences under 50% off and 85% right in sign). RPBE met it. Trends between faces are barely tested. No measured case had a halogen, a precursor or a large ligand, or was on Mo or a silicide.", "Against 9 binding energies of H, O and small molecules on Ru, Rh and Ir, derived from measurements, the mean absolute error was 0.33 eV (29% of the mean size) in rev-vdW-DF2, 0.49 (43%) in r²SCAN+rVV10, 0.33 (29%) in optB88-vdW and 0.29 (25%) in RPBE. In rev-vdW-DF2, all of them were too strong. RPBE's error is mostly that of NH₃ and two alkanes, which it binds too weakly or not at all. In rev-vdW-DF2, 7 differences between them of over 0.2 eV (0.61 on average) were 25% off, and 100% had the right sign. So rev-vdW-DF2 missed our pass mark (0.2 eV and 25%, with differences under 50% off and 85% right in sign). Trends between faces are barely tested. No measured case had a halogen, a precursor or a large ligand, or was on Mo or a compound."], "this_network": {"fragments": 88, "steps": {"with a saddle": 118, "with no saddle on their lowest proposed path": 5, "with an estimated top": 6, "dropped, since a fragment of theirs falls apart by itself": 1}, "layers": 14}, "how_steps_are_given": "Each functional's list is the reaction energy and the barrier (electronic, in eV), and log10 of the rate constant per second at 200, 300 and 400 °C. All are for the bare face, and count from reactants that lie apart, so crowding changes them. A rate is the constant times each reactant's coverage, and a landing's is for one site at its dose's pressure. The bonds and the prefactor are rev-vdW-DF2's, and the prefactor goes with the electronic barrier at 300 °C. The lists of fastest steps rank only scissions, chosen transfers and desorption, and not additions or most other reverse steps, which may be faster.", "cycle": {"simulation": "rev-vdW-DF2's at 400 °C", "outcome": "self-limited growth, off the film's composition", "its last cycle's balance for each Pt atom, to two figures, without traces but with side reactions, which an endless supply of gas can make huge": "Pt(CH3)3Cp(g) + 0.058 SiCl4(g) + 0.86 H2(g) → 0.02 Pt2Si(s) + 0.037 Pt3Si(s) + 0.85 Pt(s) + CpH(g) + 0.61 C2H4(g) + 1.8 CH4(g) + 0.23 HCl(g)", "route": "One closed route along that cycle's net flows, for one unit of Pt. Others run beside it, so its net reaction needn't be the balance. On balance this route takes up no SiCl4.", "net": {"reaction": "Pt(CH3)3Cp(g) + 2 H2(g) → Pt(s) + CpH(g) + 3 CH4(g)", "electronic energy, and free energy at 200, 300 and 400 °C with each gas at 1 bar, in eV": {"rev-vdW-DF2": [-3.34, -3.72, -3.85, -3.96], "r²SCAN+rVV10": [-3.51, -3.89, -4.01, -4.12], "optB88-vdW": [-3.33, -3.71, -3.83, -3.94], "RPBE": [-3.58, -3.97, -4.09, -4.2]}, "agreement": "The functionals agree on the sign at 300 °C, where they differ by up to 0.26 eV, or 7% of its mean size.", "by_other_methods": {"about": "Enthalpy at 298 K, partly from measurement. The gases and the solid's free atoms are in each method, in Gaussians, with rev-vdW-DF2's vibrations. The atoms condense by their elements' measured enthalpies of sublimation (CRC Handbook, 2000), and a compound forms from its elements in rev-vdW-DF2. It has no spin–orbit coupling, whose lowering of a heavy atom would put deposition further downhill. No rate or simulation uses it. Against the tabulated enthalpies of 12 reductions of gaseous halides and oxides by H₂, the mean absolute error was 0.46 eV (20% of the mean size) in ωB97M-V, 0.55 (23%) in ωB97M(2) and 0.35 (15%) in CCSD(T). So ωB97M-V missed our pass mark (0.5 eV and 15%). On the 26 reactions by which the slabs' methods were checked, the mean absolute error was 0.72 eV (21% of the mean size) in ωB97M-V, 0.85 (25%) in ωB97M(2) and 0.32 (9.4%) in CCSD(T). On the 3 that burn ligands, the mean absolute error was 1.68 eV (2.7% of the mean size) in ωB97M-V, 1.68 (2.7%) in ωB97M(2) and 0.32 (2.1%) in CCSD(T) (on the 1 that gave a value). No scored case had Rh or Ir.", "enthalpy_at_25_°C_eV": {"CCSD(T)": -3.32, "ωB97M-V": -3.78, "ωB97M(2)": -3.21}}}, "doses": [{"dose": "Pt(CH3)3Cp", "sum": "Pt(CH3)3Cp(g) → Pt(s) + cyclo[CCCHCHCH]* + 1/2 H2(g) + CH4(g) + 2 CH3*", "steps": [{"step": "Pt(CH3)3Cp(g) → Pt(CH3)3(Cp)*", "rev-vdW-DF2": [-0.83, 0.0, 3.7, 3.6, 3.6], "r²SCAN+rVV10": [-1.06, 0.0, 3.7, 3.6, 3.6], "optB88-vdW": [-0.91, 0.0, 3.7, 3.6, 3.6], "RPBE": [0.12, 0.12, -3.1, -2.6, -2.3]}, {"step": "Pt(CH3)3(Cp)* → Pt(CH3)2(Cp)* + CH3*", "rev-vdW-DF2": [-2.98, 0.38, 8.5, 9.2, 9.6], "r²SCAN+rVV10": [-3.38, 0.42, 8.1, 8.8, 9.3], "optB88-vdW": [-2.93, 0.36, 8.8, 9.4, 9.8], "RPBE": [-2.26, 0.52, 7.0, 7.9, 8.6], "bonds_at_the_saddle": "Pt–C 2.32 Å", "log10_prefactor": 12.5}, {"step": "Pt(CH3)2(Cp)* → Pt(CH3)2* + (Cp)*", "rev-vdW-DF2": [-0.56, 0.25, 10.6, 11.0, 11.3], "r²SCAN+rVV10": [-0.66, 0.24, 10.7, 11.1, 11.4], "optB88-vdW": [-0.49, 0.28, 10.3, 10.7, 11.1], "RPBE": [-1.01, 0.26, 10.4, 10.9, 11.2], "bonds_at_the_saddle": "Pt–C 2.69 Å", "log10_prefactor": 13.2}, {"step": "Pt(CH3)2* → Pt(CH3)* + CH3*", "rev-vdW-DF2": [-0.85, 0.0, 12.8, 12.8, 12.8], "r²SCAN+rVV10": [-0.98, 0.0, 13.0, 13.1, 13.1], "optB88-vdW": [-0.86, 0.0, 13.0, 13.1, 13.0], "RPBE": [-0.94, 0.0, 13.0, 13.0, 13.0], "bonds_at_the_saddle": "Pt–C 3.02 Å", "log10_prefactor": 12.8}, {"step": "Pt(Cp)* → Pt(cyclo[CCHCHCHCH])* + H*", "rev-vdW-DF2": [-0.23, 0.84, 5.8, 7.2, 8.2], "r²SCAN+rVV10": [-0.39, 0.82, 6.0, 7.4, 8.3], "optB88-vdW": [-0.26, 0.87, 5.6, 7.0, 8.0], "RPBE": [-0.18, 0.82, 6.0, 7.4, 8.3], "bonds_at_the_saddle": "C–H 1.58 Å", "log10_prefactor": 14.6}, {"step": "Pt(cyclo[CCHCHCHCH])* → Pt* + cyclo[CCHCHCHCH]*", "rev-vdW-DF2": [0.57, 0.87, 3.8, 5.5, 6.6], "r²SCAN+rVV10": [0.65, 0.94, 3.1, 4.9, 6.1], "optB88-vdW": [0.48, 0.76, 5.0, 6.4, 7.4], "RPBE": [0.31, 0.57, 7.1, 8.1, 8.9], "bonds_at_the_saddle": "Pt–C 2.79 Å", "log10_prefactor": 13.1}, {"step": "cyclo[CCHCHCHCH]* → cyclo[CCCHCHCH]* + H*", "rev-vdW-DF2": [0.07, 1.33, 0.5, 2.7, 4.2], "r²SCAN+rVV10": [-0.05, 1.39, -0.2, 2.1, 3.8], "optB88-vdW": [0.07, 1.39, -0.2, 2.1, 3.8], "RPBE": [-0.06, 1.26, 1.1, 3.2, 4.7], "bonds_at_the_saddle": "C–H 1.62 Å", "log10_prefactor": 14.3}, {"step": "Pt(CH3)* + H* → Pt* + CH4*", "note": "Its top is the highest of several saddles.", "rev-vdW-DF2": [0.54, 0.85, 4.6, 6.2, 7.3], "r²SCAN+rVV10": [0.78, 0.94, 3.7, 5.4, 6.7], "optB88-vdW": [0.5, 0.91, 3.9, 5.6, 6.8], "RPBE": [0.73, 0.9, 4.1, 5.8, 7.0], "bonds_at_the_saddle": "Pt–C 2.18 Å, C–H 1.55 Å", "log10_prefactor": 13.7}, {"step": "Pt* + (Cp)* → Pt(Cp)*", "rev-vdW-DF2": [-0.43, 0.34, 10.1, 10.7, 11.2], "r²SCAN+rVV10": [-0.45, 0.41, 9.3, 10.1, 10.6], "optB88-vdW": [-0.4, 0.17, 11.8, 12.2, 12.4], "RPBE": [-0.38, 0.0, 13.0, 13.1, 13.1], "bonds_at_the_saddle": "Pt–C 3.23 Å", "log10_prefactor": 13.7}, {"step": "CH4* → CH4(g)", "rev-vdW-DF2": [0.14, 0.14, 11.6, 11.6, 11.6], "r²SCAN+rVV10": [0.15, 0.15, 11.4, 11.5, 11.5], "optB88-vdW": [0.19, 0.19, 11.1, 11.2, 11.3], "RPBE": [-0.07, 0.0, 13.0, 13.1, 13.1], "log10_prefactor": 12.9}, {"step": "2 H* → H2*", "times": "1/2", "rev-vdW-DF2": [1.23, 1.66, -3.5, -0.6, 1.4], "r²SCAN+rVV10": [1.59, 1.9, -6.1, -2.7, -0.3], "optB88-vdW": [1.2, 1.7, -4.0, -1.0, 1.1], "RPBE": [1.2, 1.7, -3.9, -0.9, 1.2], "bonds_at_the_saddle": "H–H 0.98 Å", "log10_prefactor": 14.0}, {"step": "H2* → H2(g)", "times": "1/2", "rev-vdW-DF2": [0.05, 0.05, 11.8, 11.7, 11.6], "r²SCAN+rVV10": [0.05, 0.05, 11.8, 11.8, 11.7], "optB88-vdW": [0.07, 0.07, 11.6, 11.5, 11.5], "RPBE": [-0.01, 0.0, 12.4, 12.3, 12.1], "log10_prefactor": 12.2}, {"step": "Pt* → Pt(s)", "reaction_energy_eV": {"rev-vdW-DF2": -0.51, "r²SCAN+rVV10": -0.51, "optB88-vdW": -0.49, "RPBE": -0.42}}]}, {"dose": "H2", "sum": "cyclo[CCCHCHCH]* + 5/2 H2(g) + 2 CH3* → CpH(g) + 2 CH4(g)", "steps": [{"step": "H2(g) → H2*", "times": "5/2", "rev-vdW-DF2": [-0.05, 0.0, 5.8, 5.7, 5.7], "r²SCAN+rVV10": [-0.05, 0.0, 5.8, 5.7, 5.7], "optB88-vdW": [-0.07, 0.0, 5.8, 5.7, 5.7], "RPBE": [0.01, 0.01, 5.8, 5.7, 5.7]}, {"step": "H2* → 2 H*", "times": "5/2", "rev-vdW-DF2": [-1.23, 0.43, 6.1, 6.7, 7.1], "r²SCAN+rVV10": [-1.59, 0.31, 7.4, 7.8, 8.0], "optB88-vdW": [-1.2, 0.5, 5.3, 6.1, 6.6], "RPBE": [-1.2, 0.5, 5.4, 6.1, 6.6], "bonds_at_the_saddle": "H–H 0.98 Å", "log10_prefactor": 10.5}, {"step": "cyclo[CCCHCHCH]* + H* → cyclo[CCHCHCHCH]*", "rev-vdW-DF2": [-0.07, 1.25, 0.1, 2.4, 3.9], "r²SCAN+rVV10": [0.05, 1.44, -1.9, 0.7, 2.5], "optB88-vdW": [-0.07, 1.31, -0.6, 1.8, 3.5], "RPBE": [0.06, 1.32, -0.6, 1.8, 3.4], "bonds_at_the_saddle": "C–H 1.62 Å", "log10_prefactor": 13.4}, {"step": "Pt(Cp)* → Pt* + (Cp)*", "rev-vdW-DF2": [0.43, 0.76, 5.7, 7.1, 8.2], "r²SCAN+rVV10": [0.45, 0.86, 4.6, 6.3, 7.4], "optB88-vdW": [0.4, 0.57, 7.7, 8.8, 9.6], "RPBE": [0.38, 0.38, 9.2, 10.0, 10.5], "bonds_at_the_saddle": "Pt–C 3.23 Å", "log10_prefactor": 13.9}, {"step": "(Cp)* + H* → CpH*", "rev-vdW-DF2": [-0.33, 1.12, 1.6, 3.6, 5.1], "r²SCAN+rVV10": [-0.27, 1.29, -0.2, 2.1, 3.8], "optB88-vdW": [-0.38, 1.12, 1.6, 3.7, 5.1], "RPBE": [-0.28, 1.11, 1.8, 3.8, 5.2], "bonds_at_the_saddle": "C–H 1.36 Å", "log10_prefactor": 13.5}, {"step": "CpH* → CpH(g)", "rev-vdW-DF2": [2.18, 2.18, -4.1, -0.2, 2.5], "r²SCAN+rVV10": [2.59, 2.59, -8.4, -3.8, -0.5], "optB88-vdW": [2.17, 2.17, -4.0, -0.1, 2.5], "RPBE": [1.18, 1.18, 6.6, 8.6, 10.0], "log10_prefactor": 19.0}, {"step": "Pt* + cyclo[CCHCHCHCH]* → Pt(cyclo[CCHCHCHCH])*", "rev-vdW-DF2": [-0.57, 0.3, 9.3, 9.8, 10.2], "r²SCAN+rVV10": [-0.65, 0.29, 9.4, 9.9, 10.3], "optB88-vdW": [-0.48, 0.28, 9.6, 10.1, 10.4], "RPBE": [-0.31, 0.26, 9.8, 10.2, 10.5], "bonds_at_the_saddle": "Pt–C 2.79 Å", "log10_prefactor": 12.5}, {"step": "Pt(cyclo[CCHCHCHCH])* + H* → Pt(Cp)*", "rev-vdW-DF2": [0.23, 1.07, 2.2, 4.2, 5.5], "r²SCAN+rVV10": [0.39, 1.21, 0.7, 2.9, 4.5], "optB88-vdW": [0.26, 1.12, 1.7, 3.7, 5.1], "RPBE": [0.18, 1.0, 2.9, 4.7, 6.0], "bonds_at_the_saddle": "C–H 1.58 Å", "log10_prefactor": 13.6}, {"step": "Pt* + CH3* → Pt(CH3)*", "times": "2", "rev-vdW-DF2": [0.53, 0.89, 3.2, 4.8, 6.0], "r²SCAN+rVV10": [0.62, 0.94, 2.7, 4.4, 5.6], "optB88-vdW": [0.53, 0.85, 3.6, 5.2, 6.3], "RPBE": [0.22, 0.68, 5.5, 6.7, 7.6], "bonds_at_the_saddle": "Pt–C 2.85 Å", "log10_prefactor": 12.7}, {"step": "Pt(CH3)* + H* → Pt* + CH4*", "times": "2", "values": "as above"}, {"step": "CH4* → CH4(g)", "times": "2", "values": "as above"}]}]}, "competing_reactions": {"fastest_steps_of_each_reactant_and_ligand": {"Pt(CH3)3(Cp)*": [{"step": "Pt(CH3)3(Cp)* → Pt(CH3)3Cp(g)", "rev-vdW-DF2": [0.83, 0.83, 9.7, 11.0, 11.9], "r²SCAN+rVV10": [1.06, 1.06, 7.2, 9.0, 10.2], "optB88-vdW": [0.91, 0.91, 8.8, 10.3, 11.3], "RPBE": [-0.12, 0.0, 13.0, 13.1, 13.1], "log10_prefactor": 18.3}, {"step": "Pt(CH3)3(Cp)* → Pt(CH3)2(Cp)* + CH3*", "values": "as above"}, {"step": "Pt(CH3)3(Cp)* → Pt(cyclo[CCHCHCHCH])(CH3)3* + H*", "rev-vdW-DF2": [-1.56, 0.64, 6.9, 7.9, 8.5], "r²SCAN+rVV10": [-1.93, 0.65, 6.9, 7.8, 8.5], "optB88-vdW": [-1.61, 0.68, 6.5, 7.5, 8.2], "RPBE": [-0.95, 0.96, 3.6, 5.1, 6.1], "bonds_at_the_saddle": "C–H 1.52 Å", "log10_prefactor": 13.5}], "SiCl4*": [{"step": "SiCl4* → SiCl4(g)", "rev-vdW-DF2": [0.39, 0.39, 12.2, 12.7, 13.0], "r²SCAN+rVV10": [0.44, 0.44, 11.6, 12.2, 12.6], "optB88-vdW": [0.51, 0.51, 10.9, 11.6, 12.1], "RPBE": [-0.24, 0.0, 13.0, 13.1, 13.1], "log10_prefactor": 16.1}, {"step": "SiCl4* → SiCl3* + Cl*", "rev-vdW-DF2": [-1.49, 0.52, 6.9, 7.8, 8.5], "r²SCAN+rVV10": [-1.73, 0.56, 6.5, 7.5, 8.2], "optB88-vdW": [-1.45, 0.54, 6.6, 7.6, 8.3], "RPBE": [-1.35, 0.79, 4.0, 5.5, 6.5], "bonds_at_the_saddle": "Si–Cl 2.13 Å", "log10_prefactor": 12.4}], "H2*": [{"step": "H2* → H2(g)", "values": "as above"}, {"step": "H2* → 2 H*", "values": "as above"}], "CH3*": [{"step": "CH3* → CH2* + H*", "rev-vdW-DF2": [0.87, 1.88, -6.5, -3.2, -0.9], "r²SCAN+rVV10": [0.83, 2.0, -7.8, -4.3, -1.8], "optB88-vdW": [0.9, 1.95, -7.2, -3.8, -1.4], "RPBE": [1.0, 2.07, -8.6, -4.9, -2.3], "bonds_at_the_saddle": "C–H 1.79 Å", "log10_prefactor": 13.3}, {"step": "CH3* → CH3(g)", "rev-vdW-DF2": [3.03, 3.03, -14.7, -9.3, -5.6], "r²SCAN+rVV10": [3.08, 3.08, -15.2, -9.8, -6.0], "optB88-vdW": [2.99, 2.99, -14.3, -9.0, -5.3], "RPBE": [2.65, 2.65, -10.7, -6.0, -2.8], "log10_prefactor": 17.3}], "(Cp)*": [{"step": "(Cp)* → cyclo[CCHCHCHCH]* + H*", "note": "Its lowest proposed path had no saddle. Any further barrier is the height of a pose on that path over the lowest one.", "rev-vdW-DF2": [-0.09, 0.4, 2.7, 4.4], "r²SCAN+rVV10": [-0.19, 1.47, -0.6, 1.9, 3.7], "optB88-vdW": [-0.17, 1.36, 0.5, 2.8, 4.5], "RPBE": [-0.25, 1.22, 2.0, 4.1, 5.5], "log10_prefactor": 14.8}, {"step": "(Cp)* → CHCHCHCHCH*", "rev-vdW-DF2": [0.3, 1.79, -4.5, -1.2, 1.1], "r²SCAN+rVV10": [0.24, 1.89, -5.5, -2.1, 0.4], "optB88-vdW": [0.15, 1.66, -3.1, -0.1, 2.0], "RPBE": [0.26, 1.69, -3.4, -0.3, 1.8], "bonds_at_the_saddle": "C–C 2.33 Å", "log10_prefactor": 14.5}]}, "the_precursor_alone": {"about": "One dose and purge of the precursor on the clean face at 400 °C, in rev-vdW-DF2's simulation.", "gases_given_off_less_taken_up_per_nm2": {"H2(g)": 1.2, "Pt(CH3)3Cp(g)": -1.1, "C2H4(g)": 0.39, "CpH(g)": 0.13}, "left_on_each_nm2": {"CH3*": 2.6, "cyclo[CCCHCHCH]*": 1.0, "H*": 0.15}, "one_of_its_routes": "5 PtSi(s) + Pt(CH3)3Cp(g) → Pt6Si5(s) + cyclo[CCCHCHCH]* + H2(g) + 3 CH3*", "steps": [{"step": "Pt(CH3)3Cp(g) → Pt(CH3)3(Cp)*", "values": "as above"}, {"step": "Pt(CH3)3(Cp)* → Pt(CH3)2(Cp)* + CH3*", "values": "as above"}, {"step": "Pt(CH3)2(Cp)* → Pt(CH3)2* + (Cp)*", "values": "as above"}, {"step": "(Cp)* → cyclo[CCHCHCHCH]* + H*", "values": "as above"}, {"step": "cyclo[CCHCHCHCH]* → cyclo[CCCHCHCH]* + H*", "values": "as above"}, {"step": "Pt(CH3)2* → Pt(CH3)* + CH3*", "values": "as above"}, {"step": "Pt(CH3)* → Pt* + CH3*", "rev-vdW-DF2": [-0.53, 0.36, 8.0, 8.7, 9.1], "r²SCAN+rVV10": [-0.62, 0.33, 8.4, 9.0, 9.4], "optB88-vdW": [-0.53, 0.32, 8.4, 9.0, 9.4], "RPBE": [-0.22, 0.46, 7.0, 7.8, 8.4], "bonds_at_the_saddle": "Pt–C 2.85 Å", "log10_prefactor": 11.8}, {"step": "2 H* → H2*", "values": "as above"}, {"step": "H2* → H2(g)", "values": "as above"}, {"step": "Pt* → Pt(s)", "values": "as above"}, {"step": "6 PtSi(s) → Pt6Si5(s) + Si*", "reaction_energy_eV": {"rev-vdW-DF2": 0.8, "r²SCAN+rVV10": 0.7, "optB88-vdW": 0.73, "RPBE": 0.7}}, {"step": "Pt(s) + Si* → PtSi(s)", "reaction_energy_eV": {"rev-vdW-DF2": -1.54, "r²SCAN+rVV10": -1.6, "optB88-vdW": -1.52, "RPBE": -1.53}}]}, "by_thermodynamics": {"about": "Each reactant's most favourable overall reaction by itself or with the film, whatever its rate, among the calculated solids and this network's gases, by rev-vdW-DF2's free energy at 300 °C.", "Pt(CH3)3Cp": {"reaction": "PtSi(s) + Pt(CH3)3Cp(g) → Pt2Si(s) + 9/2 C(s) + 7/2 CH4(g)", "electronic energy, and free energy at 200, 300 and 400 °C with each gas at 1 bar, in eV": {"rev-vdW-DF2": [-5.64, -6.93, -7.18, -7.41], "r²SCAN+rVV10": [-5.93, -7.22, -7.47, -7.7], "optB88-vdW": [-5.72, -7.01, -7.25, -7.49], "RPBE": [-5.15, -6.45, -6.69, -6.92]}, "agreement": "The functionals agree on the sign at 300 °C, where they differ by up to 0.78 eV, or 11% of its mean size."}, "SiCl4": "none", "H2": "none"}, "decomposition_in_the_gas": {"method": "Single points in Gaussian bases in our DFT code, on PBE0-D3(BJ) structures, for the single steps that a search with the learned potential OrbMol-v2 found likeliest. Saddles have transition-state theory's rates, and bonds that break without one a ceiling, from rejoining at every collision. The rates are for 10 Pa of the vapour in 100 Pa of N2, and are forward ones alone, so less is lost where the products rejoin. Surfaces, chains and routes of several steps aren't counted, and can be far faster. Against 5 measured rates of silanes' and aluminium alkyls' eliminations at high pressure, the rates were off by a mean factor of 18.1 in ωB97M-V, 19.8 in PBE0-D3(BJ) and 86.0 in r²SCAN-D4. As free-energy barriers, in ωB97M-V, 8 differences between them of over 0.2 eV (0.68 on average) were 29% off, and 100% had the right sign. So ωB97M-V missed our pass mark (tenfold, with differences under 50% off and 85% right in sign). No transition metal's rate was checked, nor the slowing at low pressure. These rates aren't in the simulation.", "Pt(CH3)3Cp": {"fastest_at_400_°C": "Pt(CH3)3Cp → Pt(CH3)2Cp + CH3", "doubts": ["The total lacks Pt(CH3)3Cp → Pt(cyclo[CCHCHCHCH])(CH3)2 + CH4, which has no rate but may be faster."], "log10 of a ceiling on the calculated channels' forward rate per second at 200, 300 and 400 °C": {"ωB97M-V": [-4.9, -0.8, 2.1], "PBE0-D3(BJ)": [-4.5, -0.5, 2.4], "r²SCAN-D4": [-3.4, 0.5, 3.2], "ωB97M(2)": [-6.5, -2.1, 1.0], "CCSD(T)": [-6.0, -1.7, 1.3]}}, "SiCl4": {"fastest_at_400_°C": "SiCl4 → SiCl3 + Cl", "log10 of a ceiling on the calculated channels' forward rate per second at 200, 300 and 400 °C": {"ωB97M-V": [-33.7, -25.2, -19.3], "PBE0-D3(BJ)": [-31.8, -23.6, -18.0], "r²SCAN-D4": [-31.6, -23.5, -17.9], "ωB97M(2)": [-33.3, -24.9, -19.1], "CCSD(T)": [-32.7, -24.4, -18.6]}}, "H2": {"fastest_at_400_°C": "H2 → 2 H", "log10 of a ceiling on the calculated channels' forward rate per second at 200, 300 and 400 °C": {"ωB97M-V": [-39.8, -31.6, -25.8], "PBE0-D3(BJ)": [-38.0, -30.1, -24.5], "r²SCAN-D4": [-39.4, -31.3, -25.6], "ωB97M(2)": [-39.8, -31.6, -25.8], "CCSD(T)": [-40.2, -31.9, -26.1]}}}}, "simulated_growth": {"about": "Simulated every 25 °C. Growth is the metal's atoms a nm² in the last cycle, and counts from 0.15. It's unlimited, as in chemical vapour deposition, if it's over 30 or if a dose of the precursor by itself still deposits over a quarter as much after 200 to 1,900 s of it, on the shared steps, which lack any traps or routes that this cycle's add. That deposit may then still be changing, by tenfold or more. What one reactant deposits otherwise is named at about that share, and etching is a net loss of the metal. Such rates assume an endless supply of gas. Self-limited growth needn't be saturated, since the cycle may clear the residues that stop a reactant by itself. A window is where growth is self-limited, the metal's share of the deposit is within 9 at.% of the film's, the precursor doesn't go on depositing with its residues, and no foreign solid is named. One is named only if it's favoured at the end of every dose (in unlimited growth, of the precursor's), among the elements and the incomplete set of compounds, nearly all binary, that were calculated. The face also has to hold over one atom a nm² of each of its foreign elements, even if only in whole ligands, so a solid may be favoured within a window too. Of several, the one that gains most for each of its atoms is named, though another may be more stable. All four functionals put every checked deposition from a halide, a carbonyl or RuO4 too far uphill, by about half of its enthalpy's mean size, so a lack of growth, or etching, may be false even where they agree.", "doubt": "The precursor's carbon has no sink in the model's main runs, so any that stays shuts the face, and limits the growth by assumption. A lack of deposition by the precursor alone, or a window's upper end, is therefore no sign that it's stable. In the other limit, if its carbon can also become graphite with no barrier, which may be too easy, the precursor alone first goes on depositing at 650 °C in rev-vdW-DF2. Only bare C atoms and chains become graphite, so any other fragments can jam the face, and delay that by over 100 K. At 350 °C in rev-vdW-DF2, where no growth is given, Pt starts to deposit within 200 more cycles, though perhaps not as the pure film. A functional was run so long at one temperature at most, so growth may start late at others too. Near or below the simulated amounts of Pt*, DFT's layers rebuild the face or react, so their saturation is unsure, and a real face may go on reacting.", "rev-vdW-DF2": {"outcomes": {"50 to 175 °C": "no growth of PtSi", "200 to 350 °C": "no growth of PtSi, with solid C favoured", "375 to 650 °C": "self-limited growth, off the film's composition"}, "°C": [100, 150, 200, 250, 300, 350, 400], "Pt in a cycle": [0, 0, 0, 0, 0, 0.018, 1.2], "Si in a cycle": [0, 0, 0, 0, 0, 0.0086, 0.068], "Pt from the precursor alone, with no sink for its carbon": [0, 0, 0, 0, 0, 0.016, 0.0087], "Pt from the precursor alone, if its residues can form solids, and its carbon graphite, with no barrier": [0, 0, 0, 0, 0, 0.016, 0.0087], "still_changing_in_the_last_cycle": "350 °C", "C left in broken ligands by its first dose": [0.9, 2.4, 4.0, 4.4, 4.6, 4.6, 5.0], "at_350_°C_where_the_cycles_give_no_growth": {"left_on_each_nm2": {"Cl*": 5.0, "CH3*": 4.5, "Pt*": 2.0, "H*": 0.45}, "Pt in a cycle, as the mean of the last 20 of 200 more": 0.67, "most_limiting_step": "None was confirmed. Making Cl* + H* → HCl* ten times faster both ways raises the growth a few cycles later from 0.018 to 0.12, the most of 26 tried that pile up no residue, but that gain fades. Over the last 20 of 200 more cycles the mean growth is 0.12 with that haste, and 0.67 without. No other step was followed so long."}}, "r²SCAN+rVV10": {"outcomes": {"50 to 225 °C": "no growth of PtSi", "250 to 375 °C": "no growth of PtSi, with solid C favoured", "400 °C": "self-limited growth, off the film's composition, with solid C favoured", "425 to 450 °C": "self-limited growth, off the film's composition", "475 to 600 °C": "self-limited growth, off the film's composition, with solid C favoured", "625 to 650 °C": "self-limited growth, off the film's composition"}, "°C": [100, 150, 200, 250, 300, 350, 400], "Pt in a cycle": [0, 0, 0, 0, 0, 0.012, 0.72], "Si in a cycle": [0, 0, 0, 0, 0, 0, 0], "Pt from the precursor alone, with no sink for its carbon": [0, 0, 0, 0, 0, 0.013, 0.022], "Pt from the precursor alone, if its residues can form solids, and its carbon graphite, with no barrier": [0, 0, 0, 0, 0, 0.013, 0.022], "still_changing_in_the_last_cycle": "400 °C", "C left in broken ligands by its first dose": [2.5, 4.2, 5.8, 5.3, 5.0, 5.1, 5.2], "at_375_°C_where_the_cycles_give_no_growth": {"left_on_each_nm2": {"Cl*": 5.1, "CH3*": 5.0, "H*": 3.0}, "most_limiting_step": "2 H* → H2*, in the dose and purge of Pt(CH3)3Cp. Its barrier on the bare face is 1.90 eV. Made ten times faster both ways, it raises the growth a few cycles later from 0.042 to 0.13, the most of 18 tried that pile up no residue. Over the last 20 of 200 more cycles the mean growth is 0.36 with that haste, and 0.0034 without."}}, "optB88-vdW": {"outcomes": {"50 to 200 °C": "no growth of PtSi", "225 to 350 °C": "no growth of PtSi, with solid C favoured", "375 °C": "self-limited growth, off the film's composition, with solid C favoured", "400 to 650 °C": "self-limited growth, off the film's composition"}, "°C": [100, 150, 200, 250, 300, 350, 400], "Pt in a cycle": [0, 0, 0, 0, 0, 0.056, 1.3], "Si in a cycle": [0, 0, 0, 0, 0, 0.0056, 0.036], "Pt from the precursor alone, with no sink for its carbon": [0, 0, 0, 0, 0, 0.021, 0.0077], "Pt from the precursor alone, if its residues can form solids, and its carbon graphite, with no barrier": [0, 0, 0, 0, 0, 0.021, 0.0077], "still_changing_in_the_last_cycle": "375 °C", "C left in broken ligands by its first dose": [2.2, 3.8, 4.7, 4.9, 4.9, 5.0, 5.5], "at_350_°C_where_the_cycles_give_no_growth": {"left_on_each_nm2": {"Cl*": 5.0, "CH3*": 4.9, "H*": 0.88}, "most_limiting_step": "2 CH2* → C2H4*, in the dose and purge of Pt(CH3)3Cp. Its barrier on the bare face is 0.90 eV. Made ten times faster both ways, it raises the growth a few cycles later from 0.056 to 0.11, the most of 16 tried that pile up no residue. Over the last 20 of 200 more cycles the mean growth is 0.51 with that haste, and 0.1 without."}}, "RPBE": {"outcomes": {"50 to 650 °C": "no growth of PtSi"}, "°C": [100, 150, 200, 250, 300, 350, 400], "Pt in a cycle": [0, 0, 0, 0, 0, 0, 0], "Si in a cycle": [0, 0, 0, 0, 0, 0, 0], "Pt from the precursor alone, with no sink for its carbon": [0, 0, 0, 0, 0, 0, 0], "Pt from the precursor alone, if its residues can form solids, and its carbon graphite, with no barrier": [0, 0, 0, 0, 0, 0, 0], "C left in broken ligands by its first dose": [0, 0, 0, 0, 0, 0, 0], "at_400_°C_where_the_cycles_give_no_growth": {"left_on_each_nm2": {"Si*": 0.11, "H*": 0.1}, "most_limiting_step": "Pt(CH3)3(Cp)* → Pt(CH3)2(Cp)* + CH3*, in the dose and purge of Pt(CH3)3Cp. Its barrier on the bare face is 0.52 eV. Made ten times faster both ways, it raises the growth a few cycles later from 6.3e-06 to 4.2e-05, the most of 17 tried that pile up no residue. Over the last 20 of 200 more cycles the mean growth is 4.2e-05 with that haste, and 6.3e-06 without."}}, "rev-vdW-DF2, if every adsorbate crowds every other": {"50 to 225 °C": "no growth of PtSi", "250 to 350 °C": "no growth of PtSi, with solid C favoured", "375 to 400 °C": "no growth of PtSi", "425 to 650 °C": "self-limited growth, off the film's composition"}, "rev-vdW-DF2, if a metal atom can join or leave the film with one halogen, as at a kink": {"50 to 175 °C": "no growth of PtSi", "200 to 350 °C": "no growth of PtSi, with solid C favoured", "375 to 650 °C": "self-limited growth, off the film's composition"}}, "one_simulated_cycle": {"about": "Cycle 100 of rev-vdW-DF2's simulation at 400 °C, on each nm². Only the largest amounts are given.", "doses": [{"dose": "Pt(CH3)3Cp", "gases_given_off_less_taken_up": {"Pt(CH3)3Cp(g)": -1.2, "H2(g)": 1.1, "CH4(g)": 0.63, "C2H4(g)": 0.39, "CpH(g)": 0.054}, "left_after_its_purge": {"Pt*": 13, "Cl*": 4.8, "CH3*": 2.1, "cyclo[CCCHCHCH]*": 1.1, "H*": 0.11}, "change_in_solids": {"Pt(s)": 1.2}}, {"dose": "SiCl4", "gases_given_off_less_taken_up": {"C2H4(g)": 0.33, "CH4(g)": 0.28, "H2(g)": 0.21, "SiCl4(g)": -0.068, "HCl(g)": 0.014, "C2H2(g)": 0.0075}, "left_after_its_purge": {"Pt*": 13, "Cl*": 5.1, "CH3*": 1.2, "cyclo[CCCHCHCH]*": 1.1, "H*": 0.074}, "change_in_solids": {"Pt(s)": -0.17, "Pt2Si(s)": 0.038, "Pt3Si(s)": 0.03}}, {"dose": "H2", "gases_given_off_less_taken_up": {"H2(g)": -2.4, "CH4(g)": 1.2, "CpH(g)": 1.1, "HCl(g)": 0.25}, "left_after_its_purge": {"Pt*": 13, "Cl*": 4.8, "H*": 0.058}, "change_in_solids": {"Pt3Si(s)": 0.02, "Pt2Si(s)": -0.02}}]}, "simulated_window_up_to_400_°C": {"rev-vdW-DF2": "none", "r²SCAN+rVV10": "none", "optB88-vdW": "none", "RPBE": "none", "agreement": "No functional has one.", "rev-vdW-DF2, if every adsorbate crowds every other": "none", "rev-vdW-DF2, if a metal atom can join or leave the film with one halogen, as at a kink": "none", "self-limited growth, without the window's other conditions": {"rev-vdW-DF2": "375 to 400 °C", "r²SCAN+rVV10": "400 °C", "optB88-vdW": "375 to 400 °C", "RPBE": "none"}}}